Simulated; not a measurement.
{"formula": "Ti3Ir2In3", "space_group": "P-62m", "property": "electric field gradients and quadrupole couplings", "method": {"name": "r²SCAN", "program": "dft", "known_error": "These runs use's own PAW data, which differ from the ground state's."}, "notes": ["The gradients are for atoms at rest. Vzz is the tensor's principal value of largest size. A coupling is the size of eQVzz/h, for the isotope's tabulated quadrupole moment Q (Stone, IAEA, INDC(NDS)-0833, 2021).", "Spin–orbit coupling is left out, which can move the gradients at and beside Ir and In. In our tests it moved some heavy elements' by next to nothing, and Bi's in Bi₂Se₃ by over half."], "caution": "Some of these results are doubtful; see the notes after them.", "values": {"sites": {"Ti": {"Vzz_1e21_V_per_m2": 5.41, "asymmetry": 0.36, "isotope": "49Ti", "quadrupole_coupling_size_MHz": 32.3, "highest_NQR_line_MHz": 6.83}, "Ir": {"Vzz_1e21_V_per_m2": 11.0, "asymmetry": 0.0, "Vzz_axis": "along c", "isotope": "191Ir", "quadrupole_coupling_size_MHz": 218, "highest_NQR_line_MHz": 109}, "In": {"Vzz_1e21_V_per_m2": -7.97, "asymmetry": 0.46, "isotope": "115In", "quadrupole_coupling_size_MHz": 149, "highest_NQR_line_MHz": 24.4}}}, "structure": {"cell": {"a": 7.338, "c": 3.03}, "sites": [["Ti", "3f", 0.4189, 0, 0], ["Ir", "2d", "1/3", "2/3", 0.5], ["In", "3g", 0.7649, 0, 0.5]], "relaxed_in": "r²SCAN", "starting_structure": "a calculated one, made by putting other elements into a structure from the Materials Project or the Crystallography Open Database and relaxing it with the learned potential PET-OMat"}, "ground_state": {"method": "r²SCAN", "program": "dft", "energy_above_hull_meV_per_atom": 0, "magnetic_order": "none"}, "notes_on_the_results": {"notes": ["By Löwdin's projections in the DFT code, Ir's d orbitals hold 8.00 electrons, and dxy + dx²−y² − (dxz + dyz)/2 − dz² is +0.12, with z along the axis of Vzz. These counts move charge from anions to cations, so they compare only between sites with like neighbours, and to about 0.03 electron. A positive imbalance makes Vzz more positive, but uneven p orbitals, which aren't counted, often outweigh it.", "The gradient at Ir is less sure than the known error says.", "At Ti and In, a coarser mesh of k-points may change the gradient by up to a quarter, or by 0.04 × 10²¹ V/m² where it is small."]}, "run_times": {"this_property": ["r²SCAN single point with electric field gradients (8 atoms, 3,267 k-points): 2.9 min on 4 vCPUs (Intel Xeon).", "r²SCAN single point with electric field gradients on a coarser k-mesh as a check (8 atoms, 1,701 k-points): 56 s on 4 vCPUs (Intel Xeon).", "r²SCAN single point (8 atoms, 784 k-points): 25 s on 4 vCPUs (AMD EPYC).", "Together these used 17 vCPU-minutes."]}}